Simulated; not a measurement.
{"formula": "In3Te", "space_group": "Imm2", "property": "optical response and colour of a metal", "method": {"name": "r²SCAN+rVV10", "program": "dft", "known_error": "In our tests on 21 metals, its reflectance near 633 nm missed the measured one by 4 percentage points in the median, but by 19 to 28 in copper, TiN and AuAl₂, and in an earlier test by 38 in VN."}, "notes": ["The spectrum is that of independent particles, without local fields or spin–orbit coupling. The free electrons' damping isn't calculated, but taken as 0.1 eV. The transitions between bands are smeared by 0.1 eV, and their lifetimes, which would smooth peaks and dips, are left out.", "A reflectance is a flat surface's at normal incidence, and the colour is that of its mirror reflection in daylight. They and ε are means over polarisations. The film is free-standing and has that mean ε, and the sunlight is AM1.5G. The sphere is far smaller than the wavelength, and a value for a range is a mean over photon energy.", "The lowest plasmon is taken as the first energy at which ε₁ rises through zero with an ε₂ under 2, or under 5 if that zero is sharp. The strongest peak of energy loss can lie far higher. Over 8 eV ε₁ often grazes zero, so the plasmon can be many eV wide, and another zero could have counted. Its energy hasn't been tested against measurement."], "structure": {"cell": {"a": 4.287, "b": 11.426, "c": 4.712}, "sites": [["In", "2a", 0, 0, 0], ["In", "4d", 0, 0.2481, 0.2646], ["Te", "2b", 0, 0.5, 0.0423]], "relaxed_in": "r²SCAN+rVV10", "starting_structure": "a calculated one from the Alexandria database"}, "values": {"unscreened_plasma_energy_of_free_electrons_eV": 5.3, "least_unscreened_plasma_energy_over_polarisations_eV": 4.4, "polarisation_of_plasmon_and_onset": "along a", "lowest_plasmon_eV": 12.24, "interband_onset_eV": null, "reflectance_percent": {"450 nm": 69, "550 nm": 71, "633 nm": 65, "650 nm": 64}, "permittivity_at_633_nm": {"ε1": 1.2, "ε2": 44}, "interband_ε2": {"0.5 eV": 16, "0.75 eV": 28, "1 eV": 31, "1.25 eV": 26, "1.5 eV": 32, "2 eV": 44, "3 eV": 14, "5 eV": 4.4}, "colour_CIELAB": {"L*": 87, "a*": -2, "b*": 0, "C*": 2}, "sunlight_absorbed_by_an_opaque_piece_percent": 35, "daylight_through_a_10_nm_film_percent": 11, "width_of_hyperbolic_range_eV": 0.0, "absorption_of_a_small_sphere_in_water_um2_per_um3": {"400 to 700 nm": 9.5, "700 to 1350 nm": 3.8}, "mean_interband_ε2_from_800_to_2500_nm": 27}, "ground_state": {"method": "r²SCAN+rVV10", "program": "dft", "energy_above_hull_meV_per_atom": 73, "magnetic_order": "none"}, "notes_on_the_results": {"notes": ["The free electrons' plasma energy is 5.30 eV (6.0 along a, 4.4 along b and 5.4 along c). The plasmon is given for light polarised along a, where the crystal conducts best. With the transitions between bands, the lowest plasmon lies at 12.24 eV, where that polarisation's ε₁ rises through zero and ε₂, with the free electrons' part, is 0.36.", "Up to 8 eV, the mean ε₂ of the transitions between bands has a local peak of 44 at 2.0 eV. For light polarised along a, the ε₂ of the transitions between bands is already over 1 at 0.3 eV, the lowest energy that is looked at, so no onset is given. A clear window, in which it stays under 1 just above the plasmon, is looked for only where the plasmon lies under 5 eV.", "At 633 nm, by axis, ε is −5.9 + 33i along a, 9.6 + 58i along b and −0.25 + 40i along c. Depending on the polarisation, it reflects 64% along a, 67% along b and 64% along c, a contrast of 3 points.", "The absorption of a small sphere of it in water has no strong, clear peak between 0.5 and 5 eV, but rises to 107 μm² per μm³ by 5 eV. The sphere's plasmon needs ε₁ near −3.5 and a small ε₂.", "From 0.67 eV to 2.02 eV, ε₁ is negative for one polarisation and positive for another. But to count as hyperbolic it has to be larger in size than ε₂ in both, and no such range is 0.05 eV wide. Within that stretch it comes nearest at 0.82 eV, where ε is −24 + 41i along a, 14 + 24i along b and −5.2 + 40i along c."]}, "run_times": {"this_property": ["r²SCAN+rVV10 single point with independent-particle optics (4 atoms, 480 k-points, 240-point k-mesh for the optics, 61 bands, k·p interpolation between the k-points): 49 s on 4 vCPUs (AMD EPYC)."]}}